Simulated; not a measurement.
{"formula": "Fe3Pt", "space_group": "Pm-3m", "property": "optical response and colour of a metal", "method": {"name": "r²SCAN", "program": "dft", "known_error": "In our tests on 21 metals, its reflectance near 633 nm missed the measured one by 4 percentage points in the median, but by 19 to 28 in copper, TiN and AuAl₂, and in an earlier test by 38 in VN."}, "notes": ["The spectrum is that of independent particles, without local fields or spin–orbit coupling. The free electrons' damping isn't calculated, but taken as 0.1 eV. The transitions between bands are smeared by 0.1 eV, and their lifetimes, which would smooth peaks and dips, are left out.", "A reflectance is a flat surface's at normal incidence, and the colour is that of its mirror reflection in daylight. They and ε are means over polarisations. The film is free-standing and has that mean ε, and the sunlight is AM1.5G. The sphere is far smaller than the wavelength, and a value for a range is a mean over photon energy. The dip is the lowest clear local minimum from 390 to 750 nm, and its place is only rough.", "These are the figures of the magnetic order that is given, and can change much with that order. The plasma energy and colour can be far off if the moments are false.", "The lowest plasmon is taken as the first energy at which ε₁ rises through zero with an ε₂ under 2, or under 5 if that zero is sharp. The strongest peak of energy loss can lie far higher. Over 8 eV ε₁ often grazes zero, so the plasmon can be many eV wide, and another zero could have counted. Its energy hasn't been tested against measurement.", "The remaining notes are on the crystal's structure and ground state.", "A real form can lie above another if it is made at high pressure or temperature. DFT can also misrank two forms, as r²SCAN puts rutile above anatase, and hcp Co above bcc.", "r²SCAN puts the magnetic metals Cr, Fe and Co too low in energy beside many of their compounds, so one that has been made can seem unstable, most of all where that element is among its competing phases.", "r²SCAN can give a metal moments that are too large, or that the real one lacks, and can choose the wrong order."], "caution": "The crystal's structure or ground state is in some doubt; see the notes after the results.", "values": {"unscreened_plasma_energy_of_free_electrons_eV": 6.12, "lowest_plasmon_eV": 23.07, "interband_onset_eV": null, "reflectance_percent": {"450 nm": 54, "550 nm": 57, "633 nm": 60, "650 nm": 60}, "permittivity_at_633_nm": {"ε1": -5.6, "ε2": 21}, "dip_in_reflectance": {"wavelength_nm": 420, "reflectance_percent": 51}, "interband_ε2": {"0.5 eV": 58, "0.75 eV": 62, "1 eV": 29, "1.25 eV": 23, "1.5 eV": 21, "2 eV": 20, "3 eV": 17, "5 eV": 6.2}, "plasmonic_quality_−ε1/ε2_at_633_nm": 0.26, "colour_CIELAB": {"L*": 80, "a*": 1, "b*": 3, "C*": 3}, "sunlight_absorbed_by_an_opaque_piece_percent": 35, "daylight_through_a_10_nm_film_percent": 23, "absorption_of_a_small_sphere_in_water_um2_per_um3": {"400 to 700 nm": 15, "700 to 1350 nm": 4.9}, "mean_interband_ε2_from_800_to_2500_nm": 39}, "structure": {"cell": {"a": 3.746}, "sites": [["Fe", "3c", 0, 0.5, 0.5], ["Pt", "1a", 0, 0, 0]], "relaxed_in": "r²SCAN", "starting_structure": "a measured one from the Crystallography Open Database"}, "ground_state": {"method": "r²SCAN", "program": "dft", "energy_above_hull_meV_per_atom": 52, "magnetic_order": "ferromagnetic"}, "notes_on_the_results": {"notes": ["The DFT code found the electrons' ground state again for the spectrum, with its own PAW datasets, at the structure that an earlier build had relaxed. The spectrum's ε₁ includes, at each photon energy, the part from the empty bands above those that are summed, and from the atoms' cores where their datasets allow that.", "The mean ε₁ first rises through zero at 10.54 eV, but with an ε₂ of 2.2 that is too damped to count as a plasmon. With such a loss a zero counts only if its width is under a fifth of its energy, and this one's is 6.56 eV. The lowest zero that is sharp, or has little loss, is the plasmon at 23.07 eV.", "Up to 8 eV, the mean ε₂ of the transitions between bands has a local peak of 67 at 0.6 eV. It is already over 1 at 0.3 eV, the lowest energy that is looked at, so no onset is given. A clear window, in which it stays under 1 just above the plasmon, is looked for only where the plasmon lies under 5 eV.", "The absorption of a small sphere of it in water has no strong, clear peak between 0.5 and 5 eV, but rises to 82 μm² per μm³ by 5 eV. The sphere's plasmon needs ε₁ near −3.5 and a small ε₂.", "ε₁ only grazes zero at the plasmon of 23.07 eV, so a small change in ε₁ would remove that crossing. From 22.99 eV, where it turns negative, up to the plasmon, it stays within 0.01 of zero.", "The remaining notes are on the crystal's structure and ground state.", "The crystal lies 52 meV per atom above another structure of this formula, one from Alexandria in space group Pm-3n."]}, "run_times": {"this_property": ["r²SCAN single point with independent-particle optics (4 atoms, 4,000 k-points, 38 empty bands, k·p interpolation between the k-points, spin-polarised): 67 s on 16 vCPUs (Intel Xeon)."]}}